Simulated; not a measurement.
{"formula": "Sr2LaIr", "space_group": "Amm2", "property": "electric field gradients and quadrupole couplings", "method": {"name": "r²SCAN+rVV10", "program": "dft", "known_error": "These runs use's own PAW data, which differ from the ground state's."}, "notes": ["The gradients are for atoms at rest. Vzz is the tensor's principal value of largest size. A coupling is the size of eQVzz/h, for the isotope's tabulated quadrupole moment Q (Stone, IAEA, INDC(NDS)-0833, 2021). A site's number counts its element's sites in the structure's order.", "Spin–orbit coupling is left out, which can move the gradients at and beside Ir. In our tests it moved some heavy elements' by next to nothing, and Bi's in Bi₂Se₃ by over half."], "caution": "Some of these results are doubtful; see the notes after them.", "structure": {"cell": {"a": 3.905, "b": 4.282, "c": 17.854}, "sites": [["Sr", "2a", 0, 0, 0], ["Sr", "2b", 0.5, 0, 0.3171], ["La", "2a", 0, 0, 0.6649], ["Ir", "2b", 0.5, 0, 0.1436]], "relaxed_in": "r²SCAN+rVV10", "starting_structure": "a calculated one from the Alexandria database"}, "values": {"sites": {"Sr1": {"Vzz_1e21_V_per_m2": -2.78, "asymmetry": 0.92, "isotope": "87Sr", "quadrupole_coupling_size_MHz": 20.5, "highest_NQR_line_MHz": 3.17}, "Sr2": {"Vzz_1e21_V_per_m2": 3.86, "asymmetry": 0.45, "isotope": "87Sr", "quadrupole_coupling_size_MHz": 28.4, "highest_NQR_line_MHz": 4.66}, "La": {"Vzz_1e21_V_per_m2": 10.8, "asymmetry": 0.31, "isotope": "139La", "quadrupole_coupling_size_MHz": 53.8, "highest_NQR_line_MHz": 11.4}, "Ir": {"Vzz_1e21_V_per_m2": -12.9, "asymmetry": 0.33, "Vzz_axis": "along c (towards a neighbouring Sr)", "isotope": "191Ir", "quadrupole_coupling_size_MHz": 255, "highest_NQR_line_MHz": 130}}}, "ground_state": {"method": "r²SCAN+rVV10", "program": "dft", "energy_above_hull_meV_per_atom": 85, "magnetic_order": "none", "kind_of_order_is_decided_in_this_method": false}, "notes_on_the_results": {"notes": ["By Löwdin's projections in the DFT code, Ir's d orbitals hold 8.22 electrons, and dxy + dx²−y² − (dxz + dyz)/2 − dz² is −0.04, with z along the axis of Vzz. These counts move charge from anions to cations, so they compare only between sites with like neighbours, and to about 0.03 electron. A positive imbalance makes Vzz more positive, but uneven p orbitals, which aren't counted, often outweigh it.", "The gradient at Ir is less sure than the known error says.", "At Sr1, Sr2 and La, a coarser mesh of k-points may change the gradient by up to a quarter, or by 0.04 × 10²¹ V/m² where it is small.", "Where the asymmetry is near 1, Vzz's sign and axis say little."]}, "run_times": {"this_property": ["r²SCAN+rVV10 single point with electric field gradients (4 atoms, 7,040 k-points): 2.0 min on 16 vCPUs (Intel Xeon).", "r²SCAN+rVV10 single point with electric field gradients on a coarser k-mesh as a check (4 atoms, 2,816 k-points): 1.8 min on 4 vCPUs (Intel Xeon).", "r²SCAN+rVV10 single point (4 atoms, 1,512 k-points): 19 s on 16 vCPUs (AMD EPYC).", "Together these used 45 vCPU-minutes."]}}